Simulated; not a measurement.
{"formula": "C4H10Cl4MoO2", "space_group": "Cc", "property": "refractive index and optical absorption", "method": {"name": "r²SCAN+rVV10 by independent particles, moved to HSE06's gap, without excitons, local fields, phonons or spin–orbit coupling", "program": "dft", "known_error": "We have no test on magnets, and in our tests on 54 other crystals with direct gaps over 1.2 eV, it missed the refractive index measured below the gap by 3% on average."}, "notes": ["The onsets share the error of HSE06's gap. In our one test on a magnet of a 4d or 5d metal HSE06's gap was about 2 eV wider than the measured one, and in 44 magnetic insulators of 3d metals it missed by 0.7 eV on average.", "Coordinates of k are in the reciprocal axes of the conventional cell.", "The remaining notes are on the crystal's structure and ground state.", "Without a U, the gap in r²SCAN+rVV10 of a compound with moments on an open d shell can be several times too narrow.", "r²SCAN+rVV10 can choose the wrong magnetic order, or give one to a crystal that really has none."], "caution": "Some of these results are doubtful; see the notes after them.", "values": {"refractive_index_at_long_wavelengths": 1.78, "electronic_permittivity": 3.18, "refractive_index_at_589_nm": 1.74, "refractive_index_at_589_nm_by_polarisation": {"along b": 1.71, "at 27° from a": 1.75, "at 26° from c": 1.76}, "birefringence_at_long_wavelengths": 0.09, "birefringence_at_589_nm": 0.047, "abbe_number": null, "onset_of_direct_absorption_at_1_per_μm_eV": 1.71, "onset_above_band_gap_eV": 0.01, "onset_of_direct_absorption_at_10_per_μm_eV": 3.72, "direct_absorption_at_589_nm_per_μm": 3.4, "efficiency_of_an_ideal_solar_cell_0.5_μm_thick_by_direct_absorption_percent": 8.7}, "structure": {"cell": {"a": 8.065, "b": 11.205, "c": 11.474, "beta": 89.53}, "sites": [["Mo", "4a", 0.0022, 0.2289, 0.002], ["H", "4a", 0.0103, 0.3126, 0.4976], ["H", "4a", 0.0831, 0.1154, 0.3995], ["H", "4a", 0.1088, 0.2078, 0.5918], ["H", "4a", 0.1075, 0.467, 0.623], ["H", "4a", 0.177, 0.2411, 0.3292], ["H", "4a", 0.2119, 0.3591, 0.713], ["H", "4a", 0.2841, 0.0174, 0.8444], ["H", "4a", 0.3246, 0.48, 0.6479], ["H", "4a", 0.3897, 0.0941, 0.2604], ["H", "4a", 0.4984, 0.0147, 0.3717], ["C", "4a", 0.1243, 0.2629, 0.5137], ["C", "4a", 0.1707, 0.1889, 0.4096], ["C", "4a", 0.2223, 0.4181, 0.6376], ["C", "4a", 0.3796, 0.0513, 0.3455], ["O", "4a", 0.257, 0.3476, 0.5346], ["O", "4a", 0.3331, 0.1392, 0.4316], ["Cl", "4a", 0.1508, 0.0725, 0.081], ["Cl", "4a", 0.238, 0.3389, 0.959], ["Cl", "4a", 0.4485, 0.1752, 0.6797], ["Cl", "4a", 0.4791, 0.3584, 0.3172]], "relaxed_in": "r²SCAN+rVV10", "starting_structure": "a measured one from the Crystallography Open Database"}, "ground_state": {"method": "r²SCAN+rVV10", "program": "dft", "energy_above_hull_meV_per_atom": 146, "magnetic_order": "ferromagnetic", "kind_of_order_is_decided_in_this_method": false}, "notes_on_the_results": {"notes": ["Every transition is moved up by 1.22 eV, which makes the least direct gap 1.71 eV, as in HSE06. That is also its band gap.", "The transition across r²SCAN+rVV10's least direct gap, at a point near k = (0.4, 0, −0.17), is forbidden or nearly so: its Kane energy 2|p|²/m is under 0.01 eV. No transition at that point up to 3.0 eV higher has a mean Kane energy of 1 eV.", "The polarisations' onsets lie close together: their spread, from where one reaches 1 per μm to where all do, is 0.02 eV.", "Up to 9 eV, the mean ε₂, smoothed by 0.1 eV, has 5 peaks, of which the lowest in energy and the most prominent are 1.4 at 4.0 eV, 2.1 at 5.2 eV, 2.2 at 7.7 eV and 3.2 at 8.3 eV.", "Light of 589 nm lies above the direct gap, so the index there is the real part of a complex one, which we haven't tested and which can change fast with the wavelength. The mean index rises by 0.1278 from 656 to 486 nm, for an Abbe number of 5.7, which doesn't count, since the crystal absorbs at or near those wavelengths.", "Sunlight (AM1.5G) offers 22.3 mA/cm² above the band gap of 1.71 eV, of which a film 500 nm thick on a mirror, with no reflection at its front, absorbs 6.9. With only the radiative loss of a perfect absorber with that gap, a film's efficiency would be 8.7%. That is as uncertain as the absorption near the edge.", "The shift exceeds the gap that it corrects, so the strength of the absorption near the edge is uncertain. Where that absorption is strong, the index is uncertain too, even at long wavelengths. In a magnet one shift for all transitions is crude, and those within an ion's own shell, which colour many such crystals, are missing.", "The remaining notes are on the crystal's structure and ground state.", "The magnetic order is undecided, since the lowest states are too close to rank with confidence."]}, "run_times": {"this_property": ["HSE06 single point with band energies (42 atoms, 18 k-points, bands at 5 k-points, spin-polarised): 3.6 min on 16 vCPUs (Intel Xeon).", "r²SCAN+rVV10 single point with independent-particle optics (42 atoms, 108 k-points, 208 bands, k·p interpolation between the k-points, spin-polarised): 5.7 min on 16 vCPUs (Intel Xeon).", "r²SCAN+rVV10 single point with independent-particle optics (42 atoms, 108 k-points, 1 k-point for the optics, 58 empty bands, spin-polarised): 65 s on 16 vCPUs (AMD EPYC).", "Together these used 2.8 vCPU-hours."]}}